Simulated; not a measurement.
{"formula": "CoF3", "space_group": "P3_121", "property": "Bader charges", "method": {"name": "r²SCAN+U (U = 2.3 eV on Co), with Bader's analysis of the density", "program": "our DFT code", "known_error": "In our tests on over 100 crystals, our DFT code's and VASP's mean charges of an element differed by 0.01 e in the median, and by about 0.3 e at most, in perchlorates, where our DFT code's match a calculation with all the electrons."}, "notes": ["A Bader charge is not an oxidation state: in a salt it's usually smaller, and in an alloy it also counts how the atoms share the space.", "Our own script averages the atoms' charges, and gives any maximum of the density on a bond between two like atoms of a non-metal or metalloid to those atoms.", "The remaining notes are on the crystal's structure and ground state.", "In our tests on five chlorides and bromides, the gap in r²SCAN with a U was up to 1.5 eV too narrow. We have tested no fluoride, whose gap may be several eV too narrow.", "r²SCAN+U can choose the wrong magnetic order, or give one to a crystal that really has none.", "With a U, an order of the d orbitals can distort a crystal far more than it really does."], "structure": {"cell": {"a": 5.385, "c": 6.581}, "sites": [["Co", "3a", 0.3349, 0, "1/3"], ["F", "3b", 0.8188, 0, "5/6"], ["F", "6c", 0.1913, 0.6927, 0.5078]], "relaxed_in": "r²SCAN+U (U = 2.3 eV on Co)", "starting_structure": "a calculated one from the Open Quantum Materials Database"}, "values": {"mean_charges_e": {"Co": 2.05, "F": -0.68}, "mean_basin_volumes_Å3": {"Co": 7.1, "F": 14.7}}, "ground_state": {"method": "r²SCAN+U", "program": "our DFT code", "energy_above_hull_meV_per_atom": 15, "magnetic_order": "antiferromagnetic"}, "notes_on_the_results": {"notes": ["The basins leave out 7% of the cell, where the density is under 0.001 electrons per bohr³.", "The remaining notes are on the crystal's structure and ground state.", "The crystal's relaxation began in space group P3 with 12 atoms in the primitive cell, and ended within 0.03 Å of the higher symmetry of space group P3_121.", "The crystal lies 15 meV per atom above another structure of this formula, in space group C2/c."]}, "run_times": {"this_property": ["Our DFT code, r²SCAN+U single point with Bader charges (24 atoms, 120 k-points, spin-polarised): 67 s on 16 vCPUs (Intel Xeon)."]}}